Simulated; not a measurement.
{"formula": "SiC", "crystal": "4H-SiC", "space_group": "P6_3mc", "property": "how much a point defect lowers the lattice thermal conductivity", "of": {"defect": "N between the atoms", "charge": 0, "unpaired_electrons": 1, "masses_amu": {"N": 14.0}, "1e20_per_cm3_as_percent_of_the_atoms": 0.1}, "series": ["Defects between the atoms in 4H-SiC, at a charge of 0, as scatterers of heat", "N between the atoms in 4H-SiC, at each charge, as a scatterer of heat", "N between the atoms in different crystals, at a charge of 0, as a scatterer of heat"], "method": {"programs": "VASP 6.6.1 for the forces, phono3py 4.13 for three-phonon scattering and the Boltzmann equation, FourPhonon 1.3 for four-phonon scattering, and our own scripts for the sum over the three lowest branches, isotope scattering (by Tamura's formula), relaxations, force constants and T-matrix", "steps": ["The defect's spin and starting structure were taken from a separate search of ours in VASP, among several structures. By that search's energies in r²SCAN, set against HSE06's band edges, this is its stable charge for Fermi levels from 1 to 2.24 eV above the valence-band top, in a gap of 3.14 eV.", "It was relaxed in r²SCAN in supercells of 72 and 256 sites, and from r²SCAN's structure in HSE06 and in PBEsol in 72, each at that method's own lattice constants, with its spin held. Since one k-point can distort a defect in the small supercell, r²SCAN relaxed it there with 3 symmetric ones, and the force that one alone then leaves was taken out of the other two methods' relaxations. Its distances and stretching constants are given for the large supercell in r²SCAN, and for the small one in the other two. ", "In each of those, force constants were calculated for the guest and its first neighbours, and for any far-moved or spin-bearing atoms and their neighbours, by moves of ±0.02 Å, with symmetry used for equivalent atoms. In r²SCAN's small supercell that was done for the nearest 16 atoms, out to about the second neighbours, and every method takes the outer ones' part from there. HSE06 and PBEsol take the change from the small supercell to the large one from r²SCAN. Further out, to about 8 Å, the change in the force constants comes from the defect's strain and the pure crystal's third-order constants.", "Each phonon's rate of scattering is the T-matrix's, which holds to all orders for one defect in an endless crystal (after Mingo and others, 2010). It's averaged over the defect's orientations, multiplied by the concentration, and added to the phonon's other rates. A rate that is given for a frequency is a weighted mean over the phonons within about 12% of it, each scaled to it as the fourth power (or within about 20% and as the square, for the pure crystal's). So near a sharp resonance it can be far from the rate at that very frequency. Mass and bonds interfere, so their separate parts don't add up to the whole. A resonance here is a frequency at which one scattering channel's phase shift rises through an odd multiple of π/2, where that channel scatters as strongly as it can. It may be sharp or very broad, and is counted only if the shift goes on by at least 0.1π before it falls back. The shifts are found with the crystal's spectrum smoothed over about 0.2% of its highest frequency, so a resonance that needs a sharper feature of that spectrum, such as a flat band's edge, isn't counted. In 200 tests on coarser grids of frequencies and wavevectors, 96% gave the same result within 3%. In the others the lowest resonance moved by up to 60%, or was found on only one grid.", "The pure crystal was relaxed in each method, at 0 K and with no thermal expansion. HSE06's was relaxed in r²SCAN with the hybrid's change in the forces and stress added, as found in a supercell of 72 atoms.", "Its harmonic force constants come from moving each atom by ±0.02 Å, in r²SCAN in a supercell of 256 atoms. HSE06's and PBEsol's are those, plus the method's own difference from r²SCAN in 72 atoms. Each supercell has one k-point, away from Γ, and a cutoff of 420 eV. The dipoles' long-range part has VASP's Born charges in PBEsol, and the electronic permittivity in r²SCAN from our DFT code. It's multiplied by 1.02 in HSE06 and 0.92 in PBEsol, as fitted to their distant force constants.", "Its third- and fourth-order constants were fitted to the forces in small, randomly shaken supercells, in r²SCAN and in PBEsol. HSE06 has no fit of its own. It takes r²SCAN's, with the third order multiplied by 1.03, the ratio of the two methods' cubic forces in one shaken supercell.", "The conductivity is the lattice's alone, with three-phonon, four-phonon and natural isotope scattering, and is a mean over directions unless one is named. Relaxation times were summed over a mesh of 3,703 wavevectors, except in the three lowest branches, which our own script summed over 6,000 distinct ones that crowd towards Γ. There the three- and four-phonon rates are interpolated, with the three-phonon ones near Γ calculated on meshes two and four times as fine. For longer waves than were calculated, both are taken to fall as the square of the frequency. What the full solution of the Boltzmann equation adds to the relaxation times' result was taken from a mesh of 1,125 wavevectors, and the tunnelling between branches was added."], "known_error": "This method missed our pass mark against measurements at 300 K. For 11 impurities that give few free carriers, r²SCAN's added thermal resistivity is typically off by a factor of 1.6, either way, where the mark was 1.5. The worst three are off by 2.5 to 3, and the conductivity itself typically by 22%. Of 21 pairs of their samples that differ clearly, 15 are in the right order. A twelfth impurity gave no result. No interstitial is in that check. The change in the force constants is cut off beyond the nearest atoms, in every method alike. Against r²SCAN's own forces for a frozen sound wave, on ten dopants, that put the bonds' part of the scattering off by about 10% in the middle of the acoustic band, and by a typical factor of 1.5 (2.7 at worst) at the lowest frequencies tested, either way. Against published calculations of 12 defects, r²SCAN's added resistivity is within 40% for nine. For three shallow dopants it's about two to four times smaller than theirs, which we haven't explained."}, "results": {"r²SCAN": {"mean_conductivity_at_300_K_W_per_m_K": {"pure": 412, "1e17 per cm³": 411, "1e18 per cm³": 405, "1e19 per cm³": 358, "1e20 per cm³": 222, "1e21 per cm³": 97.6}, "defects_per_cm3_that_lower_it_by": {"a tenth": 7.1e+18, "half": 1.3e+20}, "with_1e20_defects_per_cm3": {"fall_at_300_K_percent": 46, "added_thermal_resistivity_at_300_K_m_K_per_kW": 2.1, "conductivity_at_300_K_with_part_of_the_scattering_W_per_m_K": {"the change of the bonds alone, as if the guest had no mass": 238}, "other_conductivities_W_per_m_K": {"across c, at 300 K": {"pure": 438, "with_defects": 231}, "along c, at 300 K": {"pure": 360, "with_defects": 204}, "at 200 K": {"pure": 898, "with_defects": 397}, "at 400 K": {"pure": 260, "with_defects": 158}, "at 600 K": {"pure": 150, "with_defects": 104}, "with boundaries that limit free paths to 20 nm, at 300 K": {"pure": 32.1, "with_defects": 25.7}, "with boundaries that limit free paths to 100 nm, at 300 K": {"pure": 93.8, "with_defects": 56.5}, "with boundaries that limit free paths to 1000 nm, at 300 K": {"pure": 233, "with_defects": 110}}, "below_which_half_of_the_heat_is_carried_by_relaxation_times_at_300_K": {"frequency_THz": {"pure": 5.1}, "free_path_nm": {"pure": 700}}, "mean_scattering_rates_of_phonons_at_300_K_per_ns": {"2 THz": {"by_the_defects": 0.2, "by_their_bonds_alone": 0.17, "in_the_pure_crystal": 1.9}, "3 THz": {"by_the_defects": 1.3, "by_their_bonds_alone": 1.1, "in_the_pure_crystal": 6.6}, "4 THz": {"by_the_defects": 5.9, "by_their_bonds_alone": 4.7, "in_the_pure_crystal": 6.6}, "6 THz": {"by_the_defects": 110, "by_their_bonds_alone": 66, "in_the_pure_crystal": 22}, "8 THz": {"by_the_defects": 120, "by_their_bonds_alone": 100, "in_the_pure_crystal": 30}, "12 THz": {"by_the_defects": 80, "by_their_bonds_alone": 66, "in_the_pure_crystal": 100}}}, "lowest_resonance": {"frequency_THz": 6.6}, "the_guest's_neighbours": [{"to": "1 C", "distance_Å": 1.38, "stretching_constant_eV_per_Å2": 35.4}, {"to": "1 Si", "distance_Å": 1.68, "stretching_constant_eV_per_Å2": 23.6}, {"to": "1 Si", "distance_Å": 1.71, "stretching_constant_eV_per_Å2": 19.3}], "principal_stiffnesses_against_moving_that_atom_alone_eV_per_Å2": {"N": [5.3, 45.5, 51.7]}}, "HSE06": {"mean_conductivity_at_300_K_W_per_m_K": {"pure": 454, "1e17 per cm³": 453, "1e18 per cm³": 444, "1e19 per cm³": 384, "1e20 per cm³": 228, "1e21 per cm³": 97.4}, "defects_per_cm3_that_lower_it_by": {"a tenth": 5.7e+18, "half": 1e+20}, "with_1e20_defects_per_cm3": {"fall_at_300_K_percent": 50, "added_thermal_resistivity_at_300_K_m_K_per_kW": 2.2, "conductivity_at_300_K_with_part_of_the_scattering_W_per_m_K": {"the change of the bonds alone, as if the guest had no mass": 245}, "other_conductivities_W_per_m_K": {"across c, at 300 K": {"pure": 482, "with_defects": 237}, "along c, at 300 K": {"pure": 396, "with_defects": 210}, "at 200 K": {"pure": 973, "with_defects": 397}, "at 400 K": {"pure": 287, "with_defects": 164}, "at 600 K": {"pure": 165, "with_defects": 110}, "with boundaries that limit free paths to 20 nm, at 300 K": {"pure": 33.0, "with_defects": 26.3}, "with boundaries that limit free paths to 100 nm, at 300 K": {"pure": 98.2, "with_defects": 57.9}, "with boundaries that limit free paths to 1000 nm, at 300 K": {"pure": 251, "with_defects": 112}}, "below_which_half_of_the_heat_is_carried_by_relaxation_times_at_300_K": {"frequency_THz": {"pure": 5.1}, "free_path_nm": {"pure": 820}}, "mean_scattering_rates_of_phonons_at_300_K_per_ns": {"2 THz": {"by_the_defects": 0.23, "by_their_bonds_alone": 0.2, "in_the_pure_crystal": 1.8}, "3 THz": {"by_the_defects": 1.5, "by_their_bonds_alone": 1.3, "in_the_pure_crystal": 6.0}, "4 THz": {"by_the_defects": 7.3, "by_their_bonds_alone": 5.8, "in_the_pure_crystal": 5.9}, "6 THz": {"by_the_defects": 140, "by_their_bonds_alone": 86, "in_the_pure_crystal": 20}, "8 THz": {"by_the_defects": 120, "by_their_bonds_alone": 100, "in_the_pure_crystal": 30}, "12 THz": {"by_the_defects": 80, "by_their_bonds_alone": 66, "in_the_pure_crystal": 91}}}, "lowest_resonance": {"frequency_THz": 6.3}, "the_guest's_neighbours": [{"to": "1 C", "distance_Å": 1.37, "stretching_constant_eV_per_Å2": 37.6}, {"to": "1 Si", "distance_Å": 1.67, "stretching_constant_eV_per_Å2": 25.3}, {"to": "1 Si", "distance_Å": 1.71, "stretching_constant_eV_per_Å2": 20.3}], "principal_stiffnesses_against_moving_that_atom_alone_eV_per_Å2": {"N": [5.1, 46.0, 54.3]}}, "PBEsol": {"mean_conductivity_at_300_K_W_per_m_K": {"pure": 415, "1e17 per cm³": 413, "1e18 per cm³": 402, "1e19 per cm³": 335, "1e20 per cm³": 189, "1e21 per cm³": 76.6}, "defects_per_cm3_that_lower_it_by": {"a tenth": 4e+18, "half": 7.5e+19}, "with_1e20_defects_per_cm3": {"fall_at_300_K_percent": 54, "added_thermal_resistivity_at_300_K_m_K_per_kW": 2.9, "conductivity_at_300_K_with_part_of_the_scattering_W_per_m_K": {"the change of the bonds alone, as if the guest had no mass": 201}, "other_conductivities_W_per_m_K": {"across c, at 300 K": {"pure": 440, "with_defects": 196}, "along c, at 300 K": {"pure": 363, "with_defects": 175}, "at 200 K": {"pure": 888, "with_defects": 316}, "at 400 K": {"pure": 262, "with_defects": 138}, "at 600 K": {"pure": 151, "with_defects": 93.7}, "with boundaries that limit free paths to 20 nm, at 300 K": {"pure": 31.6, "with_defects": 25.1}, "with boundaries that limit free paths to 100 nm, at 300 K": {"pure": 92.0, "with_defects": 53.4}, "with boundaries that limit free paths to 1000 nm, at 300 K": {"pure": 230, "with_defects": 96.4}}, "below_which_half_of_the_heat_is_carried_by_relaxation_times_at_300_K": {"frequency_THz": {"pure": 4.9}, "free_path_nm": {"pure": 850}}, "mean_scattering_rates_of_phonons_at_300_K_per_ns": {"2 THz": {"by_the_defects": 0.45, "by_their_bonds_alone": 0.41, "in_the_pure_crystal": 2.2}, "3 THz": {"by_the_defects": 3.3, "by_their_bonds_alone": 2.9, "in_the_pure_crystal": 6.0}, "4 THz": {"by_the_defects": 21, "by_their_bonds_alone": 16, "in_the_pure_crystal": 5.8}, "6 THz": {"by_the_defects": 170, "by_their_bonds_alone": 110, "in_the_pure_crystal": 23}, "8 THz": {"by_the_defects": 110, "by_their_bonds_alone": 99, "in_the_pure_crystal": 35}, "12 THz": {"by_the_defects": 67, "by_their_bonds_alone": 61, "in_the_pure_crystal": 100}}}, "lowest_resonance": {"frequency_THz": 5.4}, "the_guest's_neighbours": [{"to": "1 C", "distance_Å": 1.37, "stretching_constant_eV_per_Å2": 34.9}, {"to": "1 Si", "distance_Å": 1.68, "stretching_constant_eV_per_Å2": 23.8}, {"to": "1 Si", "distance_Å": 1.72, "stretching_constant_eV_per_Å2": 18.7}], "principal_stiffnesses_against_moving_that_atom_alone_eV_per_Å2": {"N": [4.3, 42.1, 50.3]}}}, "agreement": "At 300 K, 1e20 of these defects per cm³ lower the mean conductivity by 46% in r²SCAN, 50% in HSE06 and 54% in PBEsol. So the methods roughly agree on the added resistivity, whose largest value is 1.39 times the smallest. The lowest resonance is at 6.6 THz in r²SCAN, 6.3 THz in HSE06 and 5.4 THz in PBEsol.", "structure": {"host": {"cell_in_Å": {"r²SCAN": {"a": 3.076, "c": 10.071}, "HSE06": {"a": 3.069, "c": 10.048}, "PBEsol": {"a": 3.079, "c": 10.08}}, "sites_in_r²SCAN": [["Si", "2a", 0.0, 0.0, 0.0], ["Si", "2b", 0.3333, 0.6667, 0.25], ["C", "2a", 0.0, 0.0, 0.1874], ["C", "2b", 0.3333, 0.6667, 0.4381]], "starting_structure": "a calculated one from the Alexandria database"}, "the_guest's_place_in_r²SCAN_as_fractions_of_the_cell": [0.222, 0.44, 0.39], "nearby_atoms_in_r²SCAN_in_Å_from_the_guest_with_x_along_a_and_y_in_the_plane_of_a_and_b": [["N", 0.0, 0.0, 0.0], ["C", -0.01, 1.11, 0.82], ["Si", 0.0, 0.46, -1.61], ["Si", -0.01, -1.37, 1.02], ["C", -0.01, -1.3, -2.18], ["Si", 1.64, 1.67, 1.23], ["Si", -1.65, 1.66, 1.23], ["C", 1.57, -2.15, 0.46], ["C", -1.58, -2.15, 0.46], ["C", -1.53, 1.47, -2.06], ["C", 1.51, 1.47, -2.05], ["Si", 1.54, -2.11, -1.45], ["Si", -1.55, -2.11, -1.45], ["C", -0.01, -1.13, 2.92], ["C", 3.04, 0.62, 0.5], ["C", -3.05, 0.62, 0.5]]}, "notes": {"on all the methods": ["These values are for this defect alone, spread at random, with no clusters or precipitates. The higher concentrations may be far more than the crystal can dissolve.", "Scattering by the defect's spin, or by its hopping between equivalent distortions, is left out.", "Spin–orbit coupling is left out.", "In r²SCAN, the added resistivity at 1e20 per cm³ changes by 2.2% without the finest mesh of wavevectors, by relaxation times, and by 0.3% if the second neighbours' own force constants come from the strain alone.", "In the small supercell, one k-point leaves a force of up to 0.22 eV/Å in r²SCAN on the structure that was relaxed with several. So the defect feels its periodic images strongly there, and the other methods' differences from r²SCAN are less sure.", "The pure crystal's own force constants and scattering rates were calculated once beforehand, in 392 core-hours, which the runs below leave out."]}, "run_times": ["r²SCAN relaxation in VASP, 3 runs (73 to 257 atoms): 798 to 5,496 s each on 32 vCPUs (AMD EPYC, Intel Xeon).", "r²SCAN relaxation in VASP (73 atoms): 106 s on 16 vCPUs (AMD EPYC).", "r²SCAN force constants in VASP, 3 runs (73 atoms): 425 to 2,150 s each on 16 vCPUs (AMD EPYC).", "the change in the force constants, and the supercell's stability, 4 runs: 2 to 3 s each on 4 vCPUs (AMD EPYC, Intel Xeon).", "r²SCAN force constants in VASP, 6 runs (257 atoms): 2,680 to 5,347 s each on 32 vCPUs (AMD EPYC, Intel Xeon).", "the T-matrix, and the Boltzmann equation in phono3py, 3 runs: 214 to 241 s each on 16 vCPUs (Intel Xeon).", "the scattering's phase shifts, for any resonances, 3 runs: 58 to 87 s each on 16 vCPUs (AMD EPYC, Intel Xeon).", "HSE06 relaxation in VASP (73 atoms): 554 s on 16 vCPUs (AMD EPYC).", "HSE06 single point, with the orbitals' phases, in VASP (73 atoms): 355 s on 16 vCPUs (Intel Xeon).", "HSE06 force constants in VASP, 3 runs (73 atoms): 1,513 to 1,911 s each on 16 vCPUs (AMD EPYC, Intel Xeon).", "PBEsol relaxation in VASP (73 atoms): 188 s on 16 vCPUs (AMD EPYC).", "PBEsol force constants in VASP (73 atoms): 1,368 s on 16 vCPUs (AMD EPYC)."]}